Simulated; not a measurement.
{"formula": "C4H5N9Zn", "space_group": "P2_1/c", "property": "point defect", "of": {"defect": "P on N's site", "site": ["N", "4e", 0.2548, 0.2085, 0.2075]}, "method": {"name": "r²SCAN+rVV10 supercell at one k-point, searched from several starting structures in PBEsol, corrected for its size, and set against HSE06's band edges", "program": "VASP 6.6.1, with our DFT code for the band edges and the permittivity, and pydefect 0.10.1 for the correction"}, "notes": ["An electron that might trap itself beside it wasn't sought. Only the nearest neighbours are listed, so longer bonds may be left out.", "The remaining notes are on the crystal's structure and ground state.", "The gap in r²SCAN+rVV10 is typically 20 to 30% too narrow, by our tests."], "caution": "Some of these results are doubtful; see the notes after them.", "structure": {"cell": {"a": 7.669, "b": 13.681, "c": 10.192, "beta": 129.6}, "sites": [["Zn", "4e", 0.0185, 0.1363, 0.4586], ["C", "4e", 0.016, 0.7462, 0.7954], ["C", "4e", 0.2111, 0.6958, 0.8259], ["C", "4e", 0.4375, 0.571, 0.3167], ["C", "4e", 0.4578, 0.6633, 0.4025], ["N", "4e", 0.0784, 0.2287, 0.634], ["N", "4e", 0.0969, 0.1818, 0.3172], ["N", "4e", 0.246, 0.5472, 0.1635], ["N", "4e", 0.2548, 0.2085, 0.2075], ["N", "4e", 0.2819, 0.0418, 0.6305], ["N", "4e", 0.2647, 0.1548, 0.316], ["N", "4e", 0.3088, 0.7383, 0.2748], ["N", "4e", 0.4104, 0.5002, 0.6224], ["N", "4e", 0.4871, 0.0699, 0.7587], ["H", "4e", 0.1506, 0.6304, 0.7458], ["H", "4e", 0.3324, 0.671, 0.9583], ["H", "4e", 0.3954, 0.721, 0.7493], ["H", "4e", 0.3651, 0.1854, 0.0093], ["H", "4e", 0.4034, 0.6481, 0.477]], "relaxed_in": "r²SCAN+rVV10", "starting_structure": "a measured one from the Crystallography Open Database"}, "values": {"stable_charges": null, "transition_levels": null, "formation_energy_with_fermi_level_at_valence_band_top_eV": null, "formation_energy_with_fermi_level_in_mid_gap_eV": null}, "ground_state": {"method": "r²SCAN+rVV10", "program": "our DFT code", "energy_above_hull_meV_per_atom": 242, "magnetic_order": "none"}, "notes_on_the_results": {"notes": ["Charges from +2 to −2 were calculated, in a supercell of 152 atoms whose images lie 10.2 Å apart. There, at one mean-value k-point, away from Γ, VASP relaxed 17 defect structures with PBEsol, and then, with r²SCAN+rVV10, the best at each charge that the defect held. A relaxation stops, often at its first step in the second functional, once it is predicted to gain under 4 meV more in the first or 8 meV in the second, and that gain is counted. One that runs out of steps may have up to 50 meV left. The size correction (after Kumagai and Oba) uses a static permittivity of 3.1 to 3.7 by axis. Of three sites it is on the one that is lowest at a charge of 0, by 0.54 and 1.21 eV in PBEsol. Its other charges were started only there, and on another site its levels may differ. Of the nine sites that N has, only three were calculated.", "The band edges are HSE06's, by our DFT code, 5.6 eV apart. Aligned by the mean electrostatic potential, HSE06's valence-band top lies 0.75 eV below r²SCAN+rVV10's, and its conduction-band bottom 0.57 eV above r²SCAN+rVV10's, whose gap is 4.31 eV with the supercell's settings. Unless it is said below, a deep level stays put while those edges move, so its depth changes by that edge's shift.", "The defect's levels aren't settled, since at a charge of +2 a run didn't finish or didn't settle.", "The study goes on without counting those runs of the defect, so none of the numbers below is settled. That leaves no calculated state at a charge of +2, though one there may be stable. It may lie far lower, so any formation energy below may be far too high, and any charge beyond those that were calculated is a guess. The states that are counted give no level in the gap.", "At a charge of 0, it has 2 N at 1.62 to 1.67 Å, where N had 2 N at 1.29 to 1.36 Å, and lies 0.4 Å off the site.", "Formation energy, not settled: 1.90 eV with the Fermi level in mid-gap (1.90 eV at the valence-band top and 1.90 eV at the conduction-band bottom), with chemical potentials, counted from the elements at 0 K, of −2.28 eV for P and 0.00 eV for N, in equilibrium with elemental C, solid C₃H₆N₆, solid ZnCN₂ from the Materials Project and solid Zn₂PN₃ from the Materials Project. By these energies the crystal can't form from H₂ and N₂ at 1000 K and 1 bar (−0.71 eV for H and −1.03 eV for N), so, of the growths that its competing phases allow, the one that needs the least of those gases is taken, whether or not it is the best. These energies put the crystal 236 meV per atom above its competing phases of other formulas, so it is taken as level with them, which narrows the chemical potentials' range or fixes them.", "At a charge of +2 at least one starting structure didn't settle, or rearranged the whole cell, and is left out.", "The remaining notes are on the crystal's structure and ground state.", "Its volume ends 7% smaller than in the measured structure from which it began. The calculation leaves out thermal and zero-point expansion."], "on_the_method": {"known_error": "This sort of defect wasn't checked systematically, but donors' levels deeper than 0.1 eV were 0.4 eV from measured ones on average, and anion vacancies' 0.6 eV; formation energies were 0.5 eV off for Schottky and Frenkel pairs, nearly all in halides, and a like calculation of neutral oxygen vacancies was 0.8 eV off."}}, "run_times": {"this_property": ["Our DFT code, r²SCAN single point, 2 runs (76 atoms): 13 s (12 k-points) and 20 s (48 k-points) on 16 vCPUs (AMD EPYC).", "Our DFT code, r²SCAN single point with band energies, 3 runs (76 atoms): from 16 s (12 k-points, bands at 14 k-points) to 40 s (12 k-points, bands at 74 k-points) on 16 vCPUs (AMD EPYC), summing to 74 s.", "Our DFT code, HSE06 single point (76 atoms, 8 k-points): 3.3 min on 32 vCPUs (AMD EPYC).", "Our DFT code, r²SCAN DFPT Γ-point phonons, permittivity and Born charges with their ground state (76 atoms, 12 k-points, further k-points of its own for the field's response): 4.5 min on 16 vCPUs (AMD EPYC).", "pydefect, finite-size charge corrections, 11 runs: 2 to 3 s each on 4 vCPUs, summing to 29 s.", "Its runs, timed or not, include those on the perfect crystal, and any on an element, but not those behind its hull of competing phases."]}}